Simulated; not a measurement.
{"material": "amorphous Sb₅₇In₈Te₃₅", "family": "selector and phase-change alloys", "design": {"base": "Sb", "second": "Te", "second_percent": 35, "third": "In", "third_percent": 8, "fourth": null, "fourth_percent": 0}, "nominal_atomic_percent": {"In": 8.0, "Sb": 57.0, "Te": 35.0}, "method": "One cell of this glass, which learned potentials quenched from the melt and DFT then relaxed. One cell's values scatter about the glass's. The melts were cooled under a load, which was chosen to bring six trial glasses near their measured densities. So fast a quench leaves more disorder than a real glass has, and the composition may really crystallise or unmix. The cells were relaxed in r²SCAN+rVV10 at one k-point, without spin, first by VASP and then more tightly by our DFT code, which moved this cell's atoms by up to 0.06 Å. The density, the neighbours, the spectrum and HSE06's levels are our DFT code's, of the cells as it left them. The moduli, the formation energy and any dielectric constant are VASP's, of the cells as VASP had left them. A cell counts as relaxed if no force is over 0.15 eV/Å. A learned potential proposes how the ions follow a strain or a field, and directions in which it slides are pinned. That can leave one cell's modulus a fifth too high. The moduli are Voigt's averages, an upper bound. Neighbours are counted within 0.4 Å of the sum of their covalent radii but not across four-membered rings, and their means are over the atoms. The mean bond length averages each kind of bond's median. The formation energy is from the elements' crystals and molecules, whose runs had their own cutoff and k-meshes, with no correction. The electrons' responses are plain r²SCAN's. The spectrum is our DFT code's, of independent electrons on a 2×2×2 mesh, with the empty bands raised by HSE06's shift. Tauc's line is fitted where α is 100,000 to 400,000 per cm. The index is at 1550 nm, from that spectrum alone. The index leaves out the defects' absorption, below the Tauc gap or under 0.25 eV in r²SCAN. A nearly gapless cell's index can be a fifth from the others'. In plain r²SCAN this cell's gap is 0.31 eV at Γ, but 0.08 eV on the spectrum's mesh, so a gap at Γ overstates its band gap.", "check_against_measurements": {"summary": "Against measurements on chalcogenide films and glasses, this method's mean error, and its root-mean-square error in a change, were: density 3% low and 4% (32 cases, and 1 with no value); Young's modulus 14% low and 20% (32 cases); index 7% high and 11% (18 cases); dielectric constant κ 4% high and 24% (8 cases, and 2 with no value); Tauc gap 22% low and 29% (27 cases). Over amorphous materials of all sorts, they were 1% high and 2% for 50 bond lengths, and 1% high and 13% for 53 coordination numbers. Between like materials the Tauc gap did no better than predicting no change. There were too few cases to judge dielectric constant κ. No formation energy or thermal conductivity was compared. The check didn't have our DFT code's relaxation, spectra and levels, so the errors with those are untested.", "properties": {"density": {"bar": "met", "least_change_taken_as_resolved": "10%"}, "Young's modulus": {"bar": "missed, with an error in a change of 20%, against a bar of 13% and 44% for predicting no change", "least_change_taken_as_resolved": "22%"}, "refractive index": {"bar": "missed, with an error in a change of 11%, against a bar of 3.5% and 22% for predicting no change", "least_change_taken_as_resolved": "13%"}, "mean bond length": {"bar": "missed, with an error in a change of 2.7% among films, against a bar of 2% and 22% for predicting no change", "least_change_taken_as_resolved": "4%"}, "mean coordination number": {"bar": "missed, with an error in a change of 13% (15% among films), against a bar of 10% and 69% for predicting no change", "least_change_taken_as_resolved": "17%"}}, "failed": {"Tauc gap, between like materials": "an error in a change of 29%, against a bar of 9% and 24% for predicting no change"}}, "atoms_in_the_cell": {"In": 8, "Sb": 58, "Te": 36}, "density_g_per_cm3": 6.093, "youngs_modulus_gpa": null, "mean_coordination": 2.961, "mean_bond_length_angstrom": 2.912, "formation_energy_ev_per_atom": 0.016, "refractive_index": 5.846, "tauc_gap_ev": 0.31, "bulk_modulus_gpa": null, "shear_modulus_gpa": null, "hse06_gap_between_levels_at_gamma_ev": 0.408, "failures": ["It gave no response to a field. As VASP had left it, its gap in r²SCAN is under 0.25 eV, which is too narrow for a finite field."], "structure_from_the_learned_potential": {"cubic_cell_side_angstrom": 14.842, "positions_angstrom": {"In": [[10.21, 13.955, 1.403], [2.062, 12.608, 4.552], [8.609, 10.357, 11.225], [12.647, 5.948, 5.522], [8.542, 1.859, 4.076], [4.849, 11.856, 1.772], [0.355, 3.357, 10.4], [4.592, 6.879, 11.903]], "Sb": [[14.372, 7.987, 13.966], [5.137, 10.697, 13.222], [6.982, 6.81, 6.035], [9.502, 0.202, 9.538], [7.204, 4.813, 10.185], [0.824, 10.61, 14.029], [12.251, 1.887, 12.887], [6.555, 3.411, 5.482], [11.972, 13.47, 10.366], [5.089, 2.846, 9.757], [14.275, 3.173, 14.592], [10.457, 8.202, 7.527], [6.121, 14.167, 6.319], [2.048, 12.202, 10.574], [5.688, 14.316, 10.37], [5.807, 6.469, 1.175], [11.444, 4.867, 9.588], [13.442, 13.941, 7.879], [5.968, 11.428, 10.573], [11.614, 8.137, 12.262], [6.058, 1.526, 0.861], [8.186, 12.743, 8.126], [13.255, 2.91, 3.567], [0.478, 7.362, 11.341], [11.271, 0.885, 7.24], [4.194, 3.746, 0.446], [3.524, 13.191, 7.108], [1.287, 5.981, 0.32], [6.708, 4.944, 13.05], [14.387, 0.683, 11.317], [2.903, 3.539, 2.969], [2.811, 12.864, 13.274], [6.121, 11.992, 4.324], [2.955, 14.775, 9.415], [9.6, 5.365, 13.261], [8.816, 9.65, 0.485], [11.387, 14.035, 13.615], [3.936, 4.36, 7.577], [14.333, 6.672, 2.466], [9.162, 5.581, 7.529], [14.292, 9.176, 5.864], [9.828, 2.931, 14.8], [2.63, 8.606, 8.43], [8.786, 6.574, 3.718], [7.559, 1.985, 13.216], [0.595, 14.594, 13.939], [2.41, 2.33, 13.609], [12.431, 4.675, 1.454], [3.557, 7.705, 14.736], [13.417, 9.338, 10.274], [12.106, 11.86, 6.391], [4.658, 10.588, 7.764], [0.421, 5.139, 4.733], [9.641, 13.164, 5.715], [14.225, 11.714, 11.668], [13.087, 12.979, 3.901], [8.7, 10.639, 4.607], [4.638, 1.503, 4.322]], "Te": [[7.673, 9.392, 7.135], [0.108, 1.397, 1.9], [12.978, 2.927, 8.148], [10.644, 11.248, 2.231], [4.573, 0.303, 12.93], [3.981, 10.156, 5.005], [0.117, 14.75, 5.07], [11.058, 8.169, 4.464], [4.542, 5.769, 3.672], [7.109, 1.936, 7.829], [3.075, 13.949, 2.245], [0.653, 10.811, 7.81], [7.682, 14.329, 2.69], [2.868, 9.799, 1.64], [7.821, 3.631, 1.888], [13.287, 5.04, 11.896], [13.181, 6.976, 8.106], [9.449, 7.628, 10.324], [0.042, 10.785, 3.522], [6.908, 8.694, 2.726], [1.79, 7.62, 5.272], [8.756, 14.123, 12.476], [11.206, 0.879, 3.56], [5.212, 6.936, 9.095], [10.651, 11.176, 9.283], [14.03, 12.507, 0.51], [2.762, 9.22, 11.291], [6.955, 8.461, 13.102], [1.271, 5.034, 8.252], [10.392, 4.268, 5.325], [10.7, 10.658, 13.2], [2.84, 4.267, 11.668], [10.213, 7.154, 0.694], [2.776, 1.914, 6.389], [9.555, 3.08, 10.904], [6.809, 12.385, 14.734]]}}, "structure_relaxed_by_dft": {"cubic_cell_side_angstrom": 15.076, "positions_angstrom": {"In": [[10.267, 13.963, 1.458], [2.067, 12.884, 4.733], [8.732, 11.321, 11.858], [12.898, 6.026, 5.478], [8.646, 1.897, 4.07], [4.761, 12.075, 1.912], [0.39, 3.283, 10.572], [4.578, 6.866, 12.189]], "Sb": [[14.645, 8.182, 14.087], [5.212, 10.78, 13.44], [7.194, 6.756, 6.114], [9.366, 0.142, 9.773], [7.485, 4.996, 10.311], [0.692, 10.883, 14.176], [12.402, 1.788, 13.206], [6.717, 3.466, 5.479], [11.896, 13.622, 10.517], [5.455, 2.921, 9.792], [14.462, 2.99, 14.915], [10.735, 8.258, 7.62], [6.137, 14.427, 6.534], [2.006, 12.441, 10.84], [5.356, 14.696, 10.36], [5.822, 6.644, 1.201], [11.706, 4.962, 9.759], [13.44, 14.089, 8.087], [5.941, 11.868, 10.831], [11.893, 8.298, 12.348], [6.218, 1.76, 0.75], [8.176, 12.92, 8.286], [13.417, 2.848, 3.725], [0.464, 7.58, 11.426], [11.357, 0.893, 7.55], [4.355, 3.892, 0.324], [3.531, 13.399, 7.325], [1.41, 6.223, 0.158], [7.172, 5.217, 13.198], [14.532, 0.608, 11.591], [3.086, 3.613, 2.884], [2.81, 13.055, 13.571], [6.21, 12.271, 4.441], [2.615, 15.02, 9.537], [10.073, 5.408, 13.499], [9.009, 9.674, 0.439], [11.357, 14.158, 13.823], [4.041, 4.418, 7.702], [14.617, 6.76, 2.295], [9.453, 5.629, 7.579], [14.587, 9.259, 5.987], [9.941, 2.972, 15.037], [2.852, 8.869, 8.557], [8.964, 6.653, 3.747], [7.662, 2.341, 13.337], [0.628, 14.874, 14.182], [2.68, 2.257, 13.756], [12.749, 4.628, 1.503], [3.644, 8.067, 14.98], [13.61, 9.513, 10.321], [12.205, 11.955, 6.604], [4.877, 10.869, 7.951], [0.443, 5.316, 4.558], [9.749, 13.246, 5.928], [14.343, 11.882, 11.76], [13.227, 13.116, 4.145], [8.707, 10.765, 4.801], [4.775, 1.587, 4.286]], "Te": [[7.816, 9.326, 7.308], [0.011, 1.328, 2.087], [13.201, 2.851, 8.331], [10.675, 11.289, 2.355], [4.717, 0.21, 13.146], [4.067, 10.422, 5.191], [0.041, 14.955, 5.243], [11.212, 8.254, 4.521], [4.533, 5.945, 3.632], [7.476, 2.142, 7.881], [3.069, 14.225, 2.415], [0.752, 10.874, 7.916], [7.809, 14.532, 2.799], [2.78, 10.059, 1.733], [7.954, 3.758, 1.918], [13.67, 5.103, 11.991], [13.45, 6.982, 8.081], [9.841, 7.687, 10.46], [0.027, 11.039, 3.687], [7.076, 8.743, 2.776], [1.787, 7.754, 5.256], [8.714, 14.183, 12.678], [11.249, 0.991, 3.375], [5.224, 6.864, 9.308], [10.594, 11.249, 9.676], [14.203, 12.812, 0.471], [2.802, 9.355, 11.363], [7.283, 8.875, 12.857], [1.363, 4.946, 8.388], [10.657, 4.291, 5.402], [11.1, 10.708, 13.606], [2.926, 4.103, 11.726], [10.451, 7.207, 0.719], [2.855, 1.991, 6.31], [9.819, 3.147, 11.011], [6.809, 12.41, 0.061]]}}, "structure_as_vasp_had_left_it": {"cubic_cell_side_angstrom": 15.08, "positions_angstrom": {"In": [[10.258, 13.959, 1.444], [2.067, 12.866, 4.733], [8.752, 11.296, 11.851], [12.905, 6.023, 5.481], [8.641, 1.914, 4.113], [4.781, 12.077, 1.915], [0.383, 3.299, 10.551], [4.597, 6.875, 12.189]], "Sb": [[14.647, 8.176, 14.101], [5.211, 10.783, 13.437], [7.176, 6.733, 6.091], [9.407, 0.153, 9.764], [7.492, 4.978, 10.309], [0.697, 10.883, 14.211], [12.406, 1.798, 13.204], [6.673, 3.492, 5.505], [11.93, 13.619, 10.514], [5.427, 2.916, 9.823], [14.48, 3.01, 14.909], [10.708, 8.262, 7.612], [6.153, 14.461, 6.558], [2.008, 12.433, 10.85], [5.37, 14.698, 10.371], [5.825, 6.631, 1.182], [11.703, 4.98, 9.744], [13.474, 14.105, 8.073], [5.954, 11.862, 10.822], [11.906, 8.289, 12.365], [6.201, 1.739, 0.762], [8.207, 12.923, 8.299], [13.42, 2.86, 3.721], [0.472, 7.57, 11.435], [11.377, 0.897, 7.522], [4.334, 3.882, 0.328], [3.533, 13.428, 7.331], [1.405, 6.208, 0.183], [7.173, 5.207, 13.203], [14.531, 0.615, 11.581], [3.055, 3.612, 2.893], [2.812, 13.048, 13.592], [6.22, 12.295, 4.447], [2.619, 15.031, 9.561], [10.081, 5.391, 13.503], [9.001, 9.681, 0.445], [11.359, 14.158, 13.805], [4.042, 4.415, 7.71], [14.618, 6.776, 2.32], [9.44, 5.616, 7.577], [14.593, 9.262, 5.984], [9.942, 2.963, 15.074], [2.864, 8.87, 8.547], [8.972, 6.638, 3.724], [7.666, 2.324, 13.354], [0.617, 14.88, 14.184], [2.651, 2.252, 13.75], [12.749, 4.65, 1.496], [3.636, 8.062, 14.975], [13.619, 9.51, 10.322], [12.226, 11.955, 6.603], [4.886, 10.889, 7.95], [0.459, 5.302, 4.567], [9.766, 13.251, 5.923], [14.349, 11.88, 11.778], [13.22, 13.119, 4.124], [8.709, 10.76, 4.798], [4.75, 1.575, 4.302]], "Te": [[7.802, 9.32, 7.303], [0.035, 1.348, 2.086], [13.215, 2.871, 8.306], [10.675, 11.282, 2.361], [4.718, 0.212, 13.162], [4.055, 10.437, 5.184], [0.039, 14.959, 5.226], [11.206, 8.26, 4.528], [4.537, 5.937, 3.628], [7.461, 2.144, 7.9], [3.074, 14.235, 2.415], [0.755, 10.885, 7.916], [7.804, 14.538, 2.819], [2.782, 10.054, 1.736], [7.933, 3.759, 1.93], [13.675, 5.126, 11.995], [13.442, 6.992, 8.097], [9.842, 7.671, 10.475], [0.011, 11.027, 3.671], [7.072, 8.74, 2.77], [1.803, 7.759, 5.255], [8.72, 14.182, 12.651], [11.245, 1.007, 3.344], [5.236, 6.86, 9.289], [10.62, 11.236, 9.661], [14.199, 12.819, 0.491], [2.813, 9.363, 11.36], [7.28, 8.858, 12.863], [1.367, 4.998, 8.391], [10.644, 4.284, 5.386], [11.113, 10.714, 13.616], [2.923, 4.125, 11.735], [10.461, 7.214, 0.718], [2.817, 1.984, 6.326], [9.833, 3.149, 11.039], [6.83, 12.421, 0.043]]}}, "notes_on_the_results": {"why_null": "Values of youngs_modulus_gpa, bulk_modulus_gpa and shear_modulus_gpa that aren't known to be sound are left out."}, "run_times": ["melt and quench on a learned NEP in LAMMPS, and an anneal on PET-MAD-S 1.6, 6 runs (98 to 102 atoms): 681 to 1,053 s each on 4 vCPUs (Intel Xeon).", "r²SCAN+rVV10 relaxation in our DFT code, 5 runs (98 to 102 atoms): 76 to 434 s each on 8 vCPUs (AMD EPYC, Intel Xeon).", "r²SCAN optical spectrum and HSE06 levels in our DFT code, 5 runs (98 to 102 atoms): 113 to 304 s each on 16 vCPUs (AMD EPYC)."]}